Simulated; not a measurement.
{"formula": "Y2TiNi3Ge4", "space_group": "P-4m2", "property": "plasma frequency and Fermi velocity", "method": {"name": "r²SCAN", "program": "The DFT code and BoltzTraP2 26.3.1", "known_error": "In our tests on 28 metals, its plasma frequencies missed the measured ones by 13% in the median and were mostly too high, most of all in the magnets Fe and FeSn, at 1.7 and 2.6 times the measured."}, "notes": ["BoltzTraP2 interpolated the bands from 315 irreducible k-points. The sums over the Fermi surface are at 300 K, without spin–orbit coupling. The plasma frequency is Drude's, unscreened. All electrons are taken to have one mean free path λ, which isn't calculated. Correlations that make electrons heavier are left out."], "structure": {"cell": {"a": 4.016, "c": 10.304}, "sites": [["Y", "2g", 0, 0.5, 0.2645], ["Ti", "1a", 0, 0, 0], ["Ni", "1b", 0.5, 0.5, 0], ["Ni", "2g", 0, 0.5, 0.6208], ["Ge", "1c", 0.5, 0.5, 0.5], ["Ge", "1d", 0, 0, 0.5], ["Ge", "2g", 0, 0.5, 0.8503]], "relaxed_in": "r²SCAN", "starting_structure": "a calculated one from the Alexandria database"}, "values": {"plasma_frequency_eV": 3.17, "rms_fermi_velocity_1e5_m_per_s": 3.88, "resistivity_times_mean_free_path_1e-16_ohm_m2": 21.9, "lowest_plasma_frequency_eV": 1.06, "highest_plasma_frequency_eV": 3.81, "resistivity_times_mean_free_path_along_best_axis_1e-16_ohm_m2": 15.4, "resistivity_times_mean_free_path_along_worst_axis_1e-16_ohm_m2": 132}, "ground_state": {"method": "r²SCAN", "program": "dft", "energy_above_hull_meV_per_atom": 61, "magnetic_order": "none"}, "notes_on_the_results": {"notes": ["The plasma frequency is 3.81 eV in the ab plane and 1.06 along c, with a root mean square of 3.17. On their own k-mesh, these sums have 0.43 states per eV and atom at the Fermi level.", "The resistivity times λ is 15.4 × 10⁻¹⁶ Ω m² in the ab plane and 132 along c, with a harmonic mean of 21.9."]}, "run_times": {"this_property": ["r²SCAN single point with band energies (10 atoms, 256 k-points, bands at 56 k-points): 26 s on 4 vCPUs (AMD EPYC).", "r²SCAN single point with band energies, 4 runs (10 atoms, 256 k-points): from 15 s (bands at 315 k-points) to 26 s (bands at 320 k-points) on 16 vCPUs (AMD EPYC), summing to 81 s.", "BoltzTraP2, band interpolation and Boltzmann transport, 3 runs (10 atoms, 7 bands): from 5 s (56 irreducible k-points) to 6 s (315 irreducible k-points) on 4 vCPUs (Intel Xeon), summing to 16 s.", "Together these used 24 vCPU-minutes."]}}